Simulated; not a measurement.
{"formula": "AgZnInF6", "space_group": "P-31c", "property": "dielectric response", "method": {"name": "r²SCAN perturbation theory, at 0 K", "program": "dft", "known_error": "In our tests against measurements, in r²SCAN, electronic permittivities under 5, in transition metals' compounds, were typically 10% off (4 crystals), and static ones under 20 were 4% off (85, mostly measured at room temperature)."}, "notes": ["The indices and the reflectance, at normal incidence, hold well below the gap and above the vibrations, and the polarisability is by Clausius and Mossotti's relation. A single permittivity is a mean over directions, and the single index and the reflectance follow from the mean electronic permittivity. The principal indices are listed lowest first, and the birefringence is their spread.", "Tensors have x along a and y in the plane of a and b, and a Born tensor is that of the atom at its site's listed position, with a row for each direction of the field.", "The listed frequencies are harmonic, at Γ and transverse, with each degenerate set given once. Stability away from Γ wasn't calculated.", "The remaining notes are on the crystal's structure and ground state.", "r²SCAN puts Cu's and Ag's filled d levels too high, so such a compound's gap is typically 1 to 2 eV too narrow, and can close."], "structure": {"cell": {"a": 5.514, "c": 9.975}, "sites": [["Ag", "2b", 0, 0, 0], ["Zn", "2c", "1/3", "2/3", 0.25], ["In", "2d", "2/3", "1/3", 0.25], ["F", "12i", 0.0069, 0.3722, 0.1404]], "relaxed_in": "r²SCAN", "starting_structure": "a calculated one from the Alexandria database"}, "values": {"static_permittivity": 6.47, "electronic_permittivity": 2.42, "ionic_permittivity": 4.05, "refractive_index": 1.56, "principal_refractive_indices": [1.527, 1.569, 1.569], "birefringence": 0.043, "reflectance_below_the_gap": 0.047, "electronic_polarisability_Å3_per_formula_unit": 10.1, "static_permittivity_tensor": [[6.23, 0, 0], [0, 6.23, 0], [0, 0, 6.96]], "electronic_permittivity_tensor": [[2.46, 0, 0], [0, 2.46, 0], [0, 0, 2.33]], "born_charges_e": [{"site": "Ag", "mean": 1.38, "tensor": [[1.36, -0.02, 0], [0.02, 1.36, 0], [0, 0, 1.42]]}, {"site": "Zn", "mean": 2.2, "tensor": [[2.37, 0, 0], [0, 2.37, 0], [0, 0, 1.84]]}, {"site": "In", "mean": 3.07, "tensor": [[3.26, 0, 0], [0, 3.26, 0], [0, 0, 2.68]]}, {"site": "F", "mean": -1.11, "tensor": [[-1.27, -0.12, 0.18], [-0.1, -1.06, -0.27], [0.21, -0.27, -0.99]]}], "infrared_active_frequencies_cm-1": [68, 72, 96, 97, 101, 169, 171, 215, 252, 319, 341, 356, 418, 449], "permittivity_that_each_adds": [1.09, 0.0, 0.0, 0.51, 0.05, 0.01, 0.84, 0.0, 0.17, 0.32, 0.72, 0.07, 0.13, 0.14], "other_optical_frequencies_cm-1": [45, 64, 84, 94, 118, 166, 183, 184, 185, 215, 238, 340, 346, 357, 411, 411, 441, 471, 476, 476], "highest_polar_longitudinal_frequency_cm-1": 492}, "ground_state": {"method": "r²SCAN", "program": "dft", "energy_above_hull_meV_per_atom": 37, "magnetic_order": "none"}, "notes_on_the_results": {"notes": ["Of the 4.05 that the ions add to the mean permittivity, 1.09 comes from the vibration at 68 cm⁻¹ (kinetic energy 55% Ag and 40% F), 0.84 from that at 171 cm⁻¹ (86% F) and 0.72 from that at 341 cm⁻¹ (81% F and 14% Zn). The polar vibrations' mean frequency, weighted by what each adds and taken over inverse squares, is 109 cm⁻¹.", "The lowest optical vibration's kinetic energy is 40% In, 38% F and 22% Zn, and the highest one's 100% F.", "The structure's symmetry forbids piezoelectricity."]}, "run_times": {"this_property": ["r²SCAN DFPT Γ-point phonons, permittivity and Born charges with their ground state (18 atoms, 75 k-points, further k-points of its own for the field's response): 58 s on 16 vCPUs (AMD EPYC)."]}}